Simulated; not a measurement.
{"formula": "La2CoNi3P4", "space_group": "P-4m2", "property": "electric field gradients and quadrupole couplings", "method": {"name": "r²SCAN", "program": "our DFT code", "known_error": "In our tests on 74 crystals, none a known magnet or with a U, 83 quadrupole couplings lay typically 10% from the measured ones, but small ones can be far off, and in four salts with nearly degenerate d orbitals Fe's Mössbauer splittings were mostly 1.6 to 3 times too large."}, "notes": ["The gradients are for atoms at rest. Vzz is the tensor's principal value of largest size. A coupling is the size of eQVzz/h, for the isotope's tabulated quadrupole moment Q (Stone, IAEA, INDC(NDS)-0833, 2021). A site's number counts its element's sites in the structure's order.", "The gradients are those of the magnetic state, whose order, uneven filling of the orbitals or slight distortion can give a site a gradient or an asymmetry that the structure's symmetry forbids. Where it makes a site's atoms differ, the largest is given. An NQR line leaves out the hyperfine field of that order, which would split it.", "The remaining notes are on the crystal's structure and ground state.", "r²SCAN puts the magnetic metals Cr, Fe and Co too low in energy beside many of their compounds, so one that has been made can seem unstable, most of all where that element is among its competing phases.", "r²SCAN can give a metal moments that are too large, or that the real one lacks, and can choose the wrong order."], "caution": "Some of these results are doubtful; see the notes after them.", "values": {"sites": {"La": {"Vzz_1e21_V_per_m2": -0.51, "asymmetry": 0.03, "isotope": "139La", "quadrupole_coupling_size_MHz": 2.55, "highest_NQR_line_MHz": 0.546}, "Co": {"Vzz_1e21_V_per_m2": -5.36, "asymmetry": 0.0, "Vzz_axis": "along c", "isotope": "59Co", "quadrupole_coupling_size_MHz": 54.4, "highest_NQR_line_MHz": 11.7}, "Ni1": {"Vzz_1e21_V_per_m2": -3.47, "asymmetry": 0.0, "isotope": "61Ni", "quadrupole_coupling_size_MHz": 13.6, "highest_NQR_line_MHz": 6.8}, "Ni2": {"Vzz_1e21_V_per_m2": -0.49, "asymmetry": 0.65, "isotope": "61Ni", "quadrupole_coupling_size_MHz": 1.92, "highest_NQR_line_MHz": 1.03}, "P1": {"Vzz_1e21_V_per_m2": -5.49, "asymmetry": 0.0}, "P2": {"Vzz_1e21_V_per_m2": -5.81, "asymmetry": 0.0}, "P3": {"Vzz_1e21_V_per_m2": 1.54, "asymmetry": 0.13}}}, "structure": {"cell": {"a": 4.073, "c": 9.308}, "sites": [["La", "2g", 0, 0.5, 0.2516], ["Co", "1a", 0, 0, 0], ["Ni", "1b", 0.5, 0.5, 0], ["Ni", "2g", 0, 0.5, 0.6087], ["P", "1c", 0.5, 0.5, 0.5], ["P", "1d", 0, 0, 0.5], ["P", "2g", 0, 0.5, 0.8712]], "relaxed_in": "r²SCAN", "starting_structure": "a calculated one from the Alexandria database"}, "ground_state": {"method": "r²SCAN", "program": "our DFT code", "energy_above_hull_meV_per_atom": 24, "magnetic_order": "ferromagnetic", "kind_of_order_is_decided_in_this_method": false}, "notes_on_the_results": {"notes": ["By Löwdin's projections, Co's d orbitals hold 7.84 electrons, and dxy + dx²−y² − (dxz + dyz)/2 − dz² is −0.18, with z along the axis of Vzz. These counts move charge from anions to cations, so they compare only between sites with like neighbours, and to about 0.03 electron. A positive imbalance makes Vzz more positive, but uneven p orbitals, which aren't counted, often outweigh it.", "The gradient at Ni1 and Ni2 is less sure than the known error says. In our repeats of gradients over 0.3 × 10²¹ V/m² that passed our other checks, our DFT code's and VASP's sizes differed by over a quarter at 17 of 48 sites of Ni and 12 of 44 of Ir, against 4% of all others.", "At La, Ni1, Ni2, P1, P2 and P3, a coarser mesh of k-points may change the gradient by up to a quarter, or by 0.04 × 10²¹ V/m² where it is small.", "The remaining notes are on the crystal's structure and ground state.", "The magnetic order is undecided, since the lowest states are too close to rank with confidence."]}, "run_times": {"this_property": ["Our DFT code, r²SCAN single point with electric field gradients, 2 runs (10 atoms, spin-polarised): 53 s (1,210 k-points) and 99 s (2,400 k-points) on 16 vCPUs (AMD EPYC).", "Our DFT code, r²SCAN single point (10 atoms, 576 k-points, spin-polarised): 2.1 min on 4 vCPUs (AMD EPYC).", "Together these used 49 vCPU-minutes."]}}